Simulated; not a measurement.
{"formula": "Ba3Pt2O7", "space_group": "Cc", "property": "band gap", "method": {"name": "HSE06, without phonons or spin–orbit coupling", "program": "dft", "known_error": "In our one test on a magnet of a 4d or 5d metal HSE06's gap was about 2 eV wider than the measured one, and in 44 magnetic insulators of 3d metals it missed by 0.7 eV on average."}, "notes": ["The least direct gap is taken within one spin.", "HSE06's band edges were sought on its k-mesh, at points where the ground state's bands lie at or near their edges, and where its own levels pointed to a narrower gap. So a place that symmetry doesn't fix is usually taken from those bands, and is only rough.", "HSE06 with spin–orbit coupling isn't set up here for magnets.", "Spin–orbit coupling, which is left out, may change this gap.", "Coordinates of k are in the reciprocal axes of the conventional cell.", "The remaining notes are on the crystal's structure and ground state.", "Without a U, r²SCAN can turn an insulating oxide or halide with moments into a metal.", "The magnetic orders were compared without spin–orbit coupling, which is strong on Pt, and can change which is lowest.", "r²SCAN can give a metal moments that are too large, or that the real one lacks, and can choose the wrong order."], "caution": "Some of these results are doubtful; see the notes after them.", "values": {"band_gap_eV": 0.66, "gap_type": "indirect, but nearly direct", "valence_top_at": "zone-boundary point k = (0.5, 0.5, 0)", "conduction_bottom_at": "Γ", "least_direct_gap_eV": 0.67, "least_direct_gap_at": "near k = (0.31, 0.86, 0)", "band_gap_with_spin_orbit_eV": null, "sizes_of_the_largest_moments_within_atomic_spheres_μB": {"Pt": 0.33, "O": 0.29}}, "structure": {"cell": {"a": 10.17, "b": 17.544, "c": 8.728, "beta": 90.67}, "sites": [["Ba", "4a", 0, 0.0033, 0], ["Ba", "4a", 0.0047, 0.3288, 1.0036], ["Ba", "4a", 0.1387, 0.4879, 0.7286], ["Ba", "4a", 0.1542, 0.1512, 0.2355], ["Ba", "4a", 0.162, 0.1674, 0.7481], ["Ba", "4a", 0.494, 0.1696, 0.9919], ["Pt", "4a", 0.2704, 0.333, 0.2457], ["Pt", "4a", 0.3359, 0.0137, 0.8549], ["Pt", "4a", 0.3331, 0.3326, 0.5843], ["Pt", "4a", 0.3371, 0.3365, 0.9067], ["O", "4a", 0.001, 0.1682, 0.9744], ["O", "4a", 0.0075, 0.4813, 0.4702], ["O", "4a", 0.0089, 0.1567, 0.5145], ["O", "4a", 0.1541, 0.0064, 0.7557], ["O", "4a", 0.1751, 0.3299, 0.7462], ["O", "4a", 0.2623, 0.0903, 0.9848], ["O", "4a", 0.2635, 0.4039, 0.4236], ["O", "4a", 0.2623, 0.4068, 0.0659], ["O", "4a", 0.2664, 0.2586, 0.4255], ["O", "4a", 0.2737, 0.2625, 0.0656], ["O", "4a", 0.3849, 0.0876, 0.3037], ["O", "4a", 0.3948, 0.4109, 0.7429], ["O", "4a", 0.3984, 0.0937, 0.7262], ["O", "4a", 0.4073, 0.2626, 0.7486]], "relaxed_in": "r²SCAN", "starting_structure": "a calculated one from the Materials Project"}, "ground_state": {"method": "r²SCAN", "program": "dft", "energy_above_hull_meV_per_atom": 85, "band_gap_eV": 0.0, "band_gap_with_spin_orbit_eV": 0.0, "magnetic_order": "ferromagnetic", "kind_of_order_is_decided_in_this_method": false}, "notes_on_the_results": {"notes": ["Both edges belong to the minority spin.", "HSE06 can hold up moments and open a false gap in a compound of a 4d or 5d metal that is really a metal, as many ruthenates and molybdates are.", "The structure was relaxed as a metal's, since r²SCAN leaves it no gap.", "The remaining notes are on the crystal's structure and ground state.", "The magnetic order is undecided, since the lowest states are too close to rank with confidence.", "The ground state's Fermi level lies about 0.5 eV below a gap of about 0.5 eV, with 4 holes between them for every 48 atoms."]}, "run_times": {"this_property": ["HSE06 single point with band energies, 3 runs (48 atoms, 12 k-points, spin-polarised): from 4.6 min (bands at 6 k-points) to 8.0 min (bands at 17 k-points) on 32 vCPUs (AMD EPYC), summing to 21 min.", "PBEsol+U single point (48 atoms, 6 k-points, spin-polarised): 12 s on 16 vCPUs (AMD EPYC).", "PBEsol+U single point, 3 runs (48 atoms, 6 k-points, spin-polarised): 41 s to 2.3 min each on 4 vCPUs, summing to 3.9 min.", "PBEsol+U search for the lowest filling of the orbitals (48 atoms, 6 k-points, spin-polarised, light settings): 5.1 min on 4 vCPUs (Intel Xeon 6975P-C).", "HSE06 single point with band energies (48 atoms, 12 k-points, bands at 6 k-points, spin-polarised): 14 min on 32 vCPUs (AMD EPYC).", "Together these used 19 vCPU-hours."]}}